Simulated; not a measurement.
{"formula": "BaNi3Ge2", "space_group": "C2/m", "property": "plasma frequency and Fermi velocity", "method": {"name": "r²SCAN", "program": "The DFT code and BoltzTraP2 26.3.1", "known_error": "In our tests on 28 metals, its plasma frequencies missed the measured ones by 13% in the median and were mostly too high, most of all in the magnets Fe and FeSn, at 1.7 and 2.6 times the measured."}, "notes": ["BoltzTraP2 interpolated the bands from 2118 irreducible k-points. The sums over the Fermi surface are at 300 K, without spin–orbit coupling. The plasma frequency is Drude's, unscreened. All electrons are taken to have one mean free path λ, which isn't calculated. Correlations that make electrons heavier are left out."], "caution": "The crystal's structure or ground state is in some doubt; see the notes after the results.", "values": {"plasma_frequency_eV": 2.82, "rms_fermi_velocity_1e5_m_per_s": 3.0, "resistivity_times_mean_free_path_1e-16_ohm_m2": 20.2, "lowest_plasma_frequency_eV": 1.86, "highest_plasma_frequency_eV": 3.68, "resistivity_times_mean_free_path_along_best_axis_1e-16_ohm_m2": 13.4, "resistivity_times_mean_free_path_along_worst_axis_1e-16_ohm_m2": 40.0}, "structure": {"cell": {"a": 15.202, "b": 3.93, "c": 7.951, "beta": 113.27}, "sites": [["Ba", "4i", 0.1436, 0, 0.0612], ["Ni", "4i", 0.042, 0, 0.3991], ["Ni", "4i", 0.3116, 0, 0.5428], ["Ni", "4i", 0.416, 0, 0.3741], ["Ge", "4i", 0.185, 0, 0.65], ["Ge", "4i", 0.4728, 0, 0.7561]], "relaxed_in": "r²SCAN", "starting_structure": "a calculated one from the Alexandria database"}, "ground_state": {"method": "r²SCAN", "program": "dft", "energy_above_hull_meV_per_atom": 61, "magnetic_order": "none"}, "notes_on_the_results": {"notes": ["The plasma frequency is 3.68 eV along b, 2.63 at 7° from a and 1.86 at 7° from the normal to the ab plane, with a root mean square of 2.82. On their own k-mesh, these sums have 0.61 states per eV and atom at the Fermi level.", "The resistivity times λ is 13.4 × 10⁻¹⁶ Ω m² along b, 20.4 at 6° from a and 40.0 at 6° from the normal to the ab plane, with a harmonic mean of 20.2.", "The remaining notes are on the crystal's structure and ground state.", "Another structure of this formula, one built by analogy with a form of SrNi₃Ge₂, in space group P6_3/mmc, lies 38 meV per atom below the crystal."]}, "run_times": {"this_property": ["r²SCAN single point with band energies, 8 runs (12 atoms, 200 k-points): from 20 s (bands at 296 k-points) to 97 s (bands at 320 k-points) on 16 vCPUs (Intel Xeon), summing to 6.2 min.", "BoltzTraP2, band interpolation and Boltzmann transport, 4 runs (12 atoms, 7 bands): from 3 s (112 irreducible k-points) to 33 s (2,118 irreducible k-points) on 4 vCPUs (AMD EPYC), summing to 49 s.", "Together these used 1.7 vCPU-hours."]}}